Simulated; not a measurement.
{"formula": "Hf4Zn2Al5", "space_group": "P2/m", "property": "Bader charges", "method": {"name": "r²SCAN, with Bader's analysis of the density", "program": "our DFT code", "known_error": "In our tests on over 100 crystals, our DFT code's and VASP's mean charges of an element differed by 0.01 e in the median, and by about 0.3 e at most, in perchlorates, where our DFT code's match a calculation with all the electrons."}, "notes": ["Sites are numbered by element in the order of the structure's list, and are given only where an element's atoms differ by 0.05 e or more.", "A Bader charge is not an oxidation state: in a salt it's usually smaller, and in an alloy it also counts how the atoms share the space.", "Our own script averages the atoms' charges, and gives any maximum of the density on a bond between two like atoms of a non-metal or metalloid to those atoms.", "Electrons between the atoms, as in an electride, count as an atom's unless the density has a maximum there.", "The values leave out spin–orbit coupling."], "values": {"mean_charges_e": {"Hf": 0.95, "Zn": -1.05, "Al": -0.34}, "charges_of_unlike_sites_e": {"Al1": -0.5, "Al2": -0.26, "Al3": -0.33}, "mean_basin_volumes_Å3": {"Hf": 16.8, "Zn": 18.2, "Al": 18.3}}, "structure": {"cell": {"a": 7.025, "b": 3.035, "c": 9.186, "beta": 94.57}, "sites": [["Hf", "2m", 0.2194, 0, 0.5548], ["Hf", "2m", 0.3379, 0, 0.112], ["Zn", "2n", 0.4421, 0.5, 0.3663], ["Al", "1b", 0, 0.5, 0], ["Al", "2n", 0.0708, 0.5, 0.295], ["Al", "2n", 0.3047, 0.5, 0.8334]], "relaxed_in": "r²SCAN", "starting_structure": "a calculated one from the Alexandria database"}, "ground_state": {"method": "r²SCAN", "program": "our DFT code", "energy_above_hull_meV_per_atom": 112, "magnetic_order": "none"}, "run_times": {"this_property": ["Our DFT code, r²SCAN single point with Bader charges (11 atoms, 440 k-points): 45 s on 16 vCPUs (Intel Xeon)."]}}